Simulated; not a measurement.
{"formula": "Ir3Sn7", "space_group": "Im-3m", "property": "orbital make-up of the electronic states", "method": {"name": "r²SCAN, with Löwdin's projections of the states", "program": "our DFT code", "known_error": "In our tests on 61 crystals, our DFT code and VASP agreed within 0.05 eV on a centre and 1 point on a share nine times in ten, but another choice of orbitals often changes a share by 10 to 60% of itself, and typically moves a centre by 0.1 eV, or by 0.3 for an early metal's d and 0.7 for a metal's p."}, "notes": ["Our DFT code projects the states on free atoms' orbitals, made orthogonal by Löwdin's method, and our own script averages over energy, so counts and shares are approximate.", "A shell's centre is the mean energy of the middle 80% of its filled states, over all its element's atoms, and its marks are the means around their 10% and 90% points. Its count includes its share of the bonds, so a formally empty shell has one too.", "Energies are from the Fermi level, and states are counted down to −12 eV, or −17 for Sn 5s and Sn 5p. A shell may have gaps between its marks, so its centre is a mean and needn't be a level. Weight in a distant band can pull a mark far out, and the centre too.", "Densities of states are of both spins, and are converged to about 5%, except beside narrow peaks and in dips. Those at the Fermi level are averaged over about 0.1 eV, so beside a steep edge they take in its tail.", "The rest of the states lies in shells that aren't named, such as most elements' outer s, or in no orbital, as between the atoms. Most metals' empty p shells aren't projected on, so their neighbours' counts and shares take in part of that weight.", "These states are calculated without spin–orbit coupling, which would split Ir 5d and Sn 5p.", "The remaining notes are on the crystal's structure and ground state.", "r²SCAN puts grey tin, the reference for Sn, about 0.1 eV per atom too far below white tin, the metal (against the real difference in Mehl et al., arXiv:2010.07168). So a metal's formation energy can be about 0.1 eV too high for each Sn atom, as our fit to measured intermetallics also finds, with a wide scatter. That changes its energy above the hull only where elemental Sn is a competing phase."], "values": {"filled_shells": {"Ir 5d": {"electrons_per_atom": 8.1, "centre_eV": -3.52, "lower_mark_eV": -5.9, "upper_mark_eV": -2.0}, "Sn 5s": {"electrons_per_atom": 1.4, "centre_eV": -7.84, "lower_mark_eV": -10.9, "upper_mark_eV": -2.7}, "Sn 5p": {"electrons_per_atom": 2.5, "centre_eV": -4.12, "lower_mark_eV": -8.9, "upper_mark_eV": -1.0}}, "states_at_the_fermi_level_per_eV_per_atom": 0.09, "mean_states_per_eV_per_atom_in_ranges_from_the_fermi_level": {"−1.5 to 0 eV": 0.29, "−0.3 to 0 eV": 0.31, "0 to 0.3 eV": 0.069, "0 to 1.5 eV": 0.42}, "shares_at_the_fermi_level_percent": {"Sn 5p": 60, "Ir 5d": 19, "Sn 5s": 14, "the rest": 6}, "states_at_the_fermi_level_per_eV_per_atom_of_its_element": {"Ir 5d": 0.057, "Sn 5s": 0.018, "Sn 5p": 0.077}}, "structure": {"cell": {"a": 9.429}, "sites": [["Ir", "12e", 0.3421, 0, 0], ["Sn", "12d", 0.25, 0, 0.5], ["Sn", "16f", 0.1648, 0.1648, 0.1648]], "relaxed_in": "r²SCAN", "starting_structure": "a measured one from the Crystallography Open Database"}, "ground_state": {"method": "r²SCAN", "program": "our DFT code", "energy_above_hull_meV_per_atom": 23, "magnetic_order": "none"}, "notes_on_the_results": {"notes": ["Within 1.5 eV of the Fermi level the density of states, per eV and atom and averaged over about 0.1 eV, is highest (0.59) at +1.00 eV. Within 1.5 eV of the Fermi level it is lowest (0.052) at +0.10 eV.", "The remaining notes are on the crystal's structure and ground state.", "Spin–orbit coupling takes the ground state's density of states at the Fermi level from 0.09 to 0.18 per eV per atom."]}, "run_times": {"this_property": ["Our DFT code, r²SCAN single point with density of states (20 atoms, 6×6×6 k-mesh, 10×10×10 k-mesh for the density of states): 40 s on 16 vCPUs (Intel Xeon)."]}}